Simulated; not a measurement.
{"material": "amorphous Hf₅₈Nb₂₀Y₁₂La₁₀ oxide", "family": "amorphous high-κ oxides", "design": {"base": "Hf", "second": "Nb", "second_percent": 20, "third": "Y", "third_percent": 12, "fourth": "La", "fourth_percent": 10, "nitrogen": 0}, "nominal_atomic_percent": {"Hf": 19.4, "La": 3.34, "Nb": 6.69, "O": 66.56, "Y": 4.01}, "method": "One cell of this glass, which learned potentials quenched from the melt and DFT then relaxed. One cell's values scatter about the glass's. Springs kept the hot anions from pairing. So fast a quench leaves more disorder than a real glass has, and the composition may really crystallise or unmix. VASP then calculated the cells in r²SCAN+rVV10 at one k-point, without spin. A cell counts as relaxed if no force is over 0.15 eV/Å. A learned potential proposes how the ions follow a strain or a field, and directions in which it slides are pinned. That can leave one cell's modulus a fifth too high. The moduli are Voigt's averages, an upper bound. Neighbours are counted within 1.32 times the cation's usual distance to its three nearest anions, and their means are over the cations. The mean bond length averages each kind of bond's median. The formation energy is from the elements' crystals and molecules, whose runs had their own cutoff and k-meshes, with no correction. The electrons' responses are plain r²SCAN's. The spectrum is of independent electrons on a finer mesh, with the empty bands raised by HSE06's shift. Tauc's line is fitted where α is 30,000 to 200,000 per cm, and no gap is given where it ends well below the cells' lowest transitions. The index is at 633 nm, from ε∞ in a finite field, with that spectrum's dispersion.", "check_against_measurements": {"summary": "Against measurements on dense films and bulk glasses of oxides and oxynitrides, this method's mean error, and its root-mean-square error in a change, were: density 1% low and 5% (45 cases); Young's modulus 18% low and 21% (29 cases); index 1% high and 3% (34 cases); dielectric constant κ 3% low and 37% (76 cases); Tauc gap 13% low and 23% (31 cases, and 1 with no value). Over amorphous materials of all sorts, they were 1% high and 2% for 50 bond lengths, and 1% high and 13% for 53 coordination numbers. No formation energy or thermal conductivity was compared.", "properties": {"density": {"bar": "met", "least_change_taken_as_resolved": "12%"}, "Young's modulus": {"bar": "missed, with an error in a change of 21% (23% among films), against a bar of 11% and 64% for predicting no change", "least_change_taken_as_resolved": "26%"}, "refractive index": {"bar": "missed, with an error in a change of 4.1% among films, against a bar of 3.5% and 19% for predicting no change", "least_change_taken_as_resolved": "7%"}, "dielectric constant κ": {"bar": "missed, with an error in a change of 37% (45% among films), against a bar of 15% and 90% for predicting no change", "least_change_taken_as_resolved": "57%"}, "Tauc gap": {"bar": "missed, with an error in a change of 23%, against a bar of 9% and 39% for predicting no change", "least_change_taken_as_resolved": "26%"}, "mean bond length": {"bar": "missed, with an error in a change of 2.7% among films, against a bar of 2% and 22% for predicting no change", "least_change_taken_as_resolved": "4%"}, "mean coordination number": {"bar": "missed, with an error in a change of 13% (15% among films), against a bar of 10% and 69% for predicting no change", "least_change_taken_as_resolved": "17%"}}}, "atoms_in_the_cell": {"Hf": 19, "La": 3, "Nb": 7, "O": 66, "Y": 4}, "density_g_per_cm3": 7.711, "youngs_modulus_gpa": 140.945, "mean_coordination": 6.364, "mean_bond_length_angstrom": 2.138, "formation_energy_ev_per_atom": -3.585, "static_dielectric_constant": 20.376, "refractive_index": 2.119, "tauc_gap_ev": 4.288, "bulk_modulus_gpa": 131.715, "shear_modulus_gpa": 53.321, "electronic_dielectric_constant": 4.339, "hse06_gap_between_levels_at_gamma_ev": 4.636, "failures": [], "structure_from_the_learned_potential": {"cubic_cell_side_angstrom": 10.827, "positions_angstrom": {"Hf": [[0.713, 1.163, 5.482], [0.394, 5.891, 9.436], [7.62, 4.807, 10.823], [10.765, 0.106, 10.494], [9.322, 0.265, 2.687], [2.295, 2.103, 2.086], [10.299, 3.31, 0.136], [3.814, 0.023, 0.257], [4.09, 1.469, 5.373], [10.747, 7.069, 4.554], [10.249, 4.254, 3.152], [2.29, 9.685, 3.6], [6.046, 10.45, 3.284], [2.181, 8.232, 10.799], [7.666, 5.99, 4.265], [2.553, 4.775, 4.366], [2.689, 6.377, 7.451], [7.494, 1.382, 0.027], [0.044, 4.357, 6.393]], "La": [[6.226, 8.416, 10.234], [2.084, 2.502, 8.678], [5.135, 8.493, 6.434]], "Nb": [[8.631, 9.507, 5.241], [8.048, 6.279, 7.505], [4.571, 7.238, 2.633], [3.693, 5.098, 10.71], [7.659, 2.391, 4.617], [5.368, 0.595, 8.276], [1.072, 9.207, 7.249]], "O": [[5.394, 8.966, 1.965], [2.591, 6.431, 9.636], [1.223, 4.245, 10.352], [5.953, 9.649, 8.285], [0.397, 7.241, 0.175], [0.882, 3.437, 4.72], [10.819, 1.908, 9.492], [1.484, 0.8, 3.415], [4.655, 6.606, 7.836], [9.346, 2.35, 3.695], [9.582, 5.141, 10.158], [6.624, 9.167, 4.762], [7.396, 0.371, 1.854], [8.606, 7.431, 5.461], [5.811, 0.114, 10.527], [9.453, 4.912, 5.047], [5.799, 1.819, 4.076], [7.814, 6.893, 0.383], [7.756, 7.818, 8.303], [0.969, 5.605, 3.299], [7.765, 0.43, 4.32], [10.533, 2.477, 6.803], [7.051, 4.07, 3.82], [2.813, 8.348, 6.9], [10.571, 8.602, 6.052], [3.403, 6.873, 1.149], [8.337, 10.386, 6.777], [9.601, 1.482, 1.004], [3.948, 4.091, 9.156], [1.392, 4.712, 7.876], [7.845, 2.69, 6.359], [8.492, 2.971, 9.957], [0.292, 0.122, 7.387], [6.742, 5.793, 6.12], [4.611, 10.764, 6.582], [3.741, 0.92, 9.217], [5.032, 2.331, 6.949], [0.871, 7.454, 8.142], [3.937, 8.99, 10.159], [10.101, 10.753, 4.641], [4.154, 5.391, 3.268], [5.474, 5.478, 0.229], [4.237, 1.306, 1.747], [0.791, 8.368, 3.441], [9.012, 4.262, 1.555], [1.21, 9.628, 9.526], [3.339, 2.913, 3.824], [3.642, 8.02, 4.01], [2.4, 1.887, 6.342], [3.371, 3.796, 1.177], [10.375, 9.896, 1.323], [0.629, 3.203, 1.918], [1.917, 1.105, 0.357], [6.357, 6.73, 3.04], [6.6, 3.094, 0.809], [9.363, 6.367, 3.112], [2.57, 9.562, 1.504], [3.55, 4.946, 6.119], [1.811, 10.19, 5.546], [8.877, 10.827, 9.798], [8.734, 9.144, 3.158], [6.875, 1.574, 8.741], [7.147, 5.123, 8.716], [1.28, 6.065, 5.716], [9.821, 5.673, 7.641], [4.145, 10.642, 4.025]], "Y": [[5.229, 3.41, 2.49], [5.358, 4.458, 7.407], [9.003, 1.374, 7.998], [9.493, 7.811, 1.462]]}}, "structure_relaxed_by_dft": {"cubic_cell_side_angstrom": 10.812, "positions_angstrom": {"Hf": [[0.691, 1.182, 5.461], [0.393, 5.889, 9.414], [7.616, 4.785, 10.793], [10.768, 0.109, 10.494], [9.32, 0.262, 2.679], [2.303, 2.1, 2.089], [10.312, 3.309, 0.14], [3.814, 0.011, 0.267], [4.092, 1.467, 5.376], [10.726, 7.064, 4.556], [10.239, 4.252, 3.146], [2.278, 9.68, 3.599], [6.025, 10.455, 3.265], [2.175, 8.21, 10.793], [7.638, 5.983, 4.256], [2.554, 4.772, 4.363], [2.698, 6.37, 7.446], [7.493, 1.364, 0.02], [0.048, 4.367, 6.376]], "La": [[6.208, 8.352, 10.188], [2.085, 2.492, 8.622], [5.105, 8.485, 6.387]], "Nb": [[8.62, 9.495, 5.239], [8.053, 6.295, 7.471], [4.546, 7.237, 2.625], [3.651, 5.08, 10.699], [7.66, 2.386, 4.612], [5.365, 0.583, 8.28], [1.069, 9.205, 7.239]], "O": [[5.358, 8.964, 1.95], [2.578, 6.433, 9.612], [1.257, 4.264, 10.354], [5.96, 9.618, 8.252], [0.378, 7.244, 0.158], [0.885, 3.436, 4.71], [0.016, 1.91, 9.488], [1.461, 0.8, 3.413], [4.665, 6.618, 7.846], [9.36, 2.34, 3.703], [9.577, 5.116, 10.14], [6.604, 9.16, 4.732], [7.401, 0.356, 1.841], [8.576, 7.407, 5.488], [5.806, 0.103, 10.493], [9.427, 4.904, 5.042], [5.793, 1.814, 4.078], [7.802, 6.866, 0.381], [7.804, 7.817, 8.312], [0.97, 5.608, 3.3], [7.753, 0.433, 4.297], [10.52, 2.491, 6.798], [7.05, 4.062, 3.806], [2.8, 8.322, 6.863], [10.543, 8.598, 6.037], [3.368, 6.844, 1.143], [8.302, 10.394, 6.759], [9.614, 1.485, 1.012], [3.931, 4.096, 9.132], [1.399, 4.706, 7.862], [7.826, 2.688, 6.357], [8.498, 2.954, 9.94], [0.281, 0.132, 7.371], [6.713, 5.795, 6.102], [4.56, 10.747, 6.602], [3.734, 0.917, 9.219], [5.023, 2.324, 6.953], [0.864, 7.452, 8.121], [3.919, 8.975, 10.138], [10.08, 10.747, 4.639], [4.142, 5.38, 3.249], [5.446, 5.465, 0.214], [4.254, 1.286, 1.768], [0.785, 8.358, 3.435], [9.004, 4.253, 1.551], [1.217, 9.625, 9.51], [3.337, 2.903, 3.825], [3.625, 8.006, 4.018], [2.386, 1.889, 6.313], [3.361, 3.764, 1.184], [10.363, 9.872, 1.33], [0.644, 3.205, 1.917], [1.914, 1.078, 0.382], [6.327, 6.73, 3.035], [6.603, 3.082, 0.805], [9.34, 6.359, 3.118], [2.564, 9.535, 1.514], [3.564, 4.959, 6.107], [1.792, 10.177, 5.54], [8.87, 0.006, 9.798], [8.739, 9.116, 3.182], [6.873, 1.574, 8.731], [7.155, 5.131, 8.699], [1.284, 6.058, 5.706], [9.816, 5.661, 7.637], [4.131, 10.619, 4.038]], "Y": [[5.228, 3.398, 2.48], [5.37, 4.454, 7.409], [9.004, 1.39, 8.002], [9.483, 7.792, 1.465]]}}, "run_times": ["melt and quench on the learned potential PET-MAD-S 1.6 (with VASP's single points, to correct its pressure), 6 runs (98 to 102 atoms): 9,888 to 12,669 s each on 4 vCPUs (AMD EPYC).", "r²SCAN+rVV10 relaxation in VASP, 6 runs (98 to 102 atoms): 501 to 990 s each on 16 vCPUs (AMD EPYC, Intel Xeon).", "r²SCAN response to a field in VASP, 4 runs (98 to 102 atoms): 2,130 to 3,770 s each on 16 vCPUs (AMD EPYC, Intel Xeon).", "r²SCAN+rVV10 force constants in VASP, 4 runs (98 to 102 atoms): 706 to 1,027 s each on 16 vCPUs (AMD EPYC, Intel Xeon).", "r²SCAN+rVV10 elastic constants in VASP, 6 runs (98 to 102 atoms): 1,049 to 4,305 s each on 16 vCPUs (AMD EPYC, Intel Xeon).", "HSE06 levels in VASP, 4 runs (98 to 102 atoms): 211 to 419 s each on 16 vCPUs (AMD EPYC, Intel Xeon).", "r²SCAN optical spectrum in VASP, 4 runs (98 to 102 atoms): 816 to 1,978 s each on 16 vCPUs (AMD EPYC, Intel Xeon)."]}